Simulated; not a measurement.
{"step": "SiF2N(CH3)2* → SiFN(CH3)2* + F*", "face": "hexagonal MoSi₂(10-11)", "about": "Part of a network of reactions for the thermal atomic layer deposition of MoSi2 on itself. The slab was cut from the crystal at rev-vdW-DF2's lattice (a = 4.612, c = 6.600 Å), and is 6.8 Å thick, with its lowest 45% of atoms held and Si outermost. In rev-vdW-DF2 it had the lowest surface energy, by only 0.7%, of 24 endings of 6 low-index faces that aren't polar, each in its smallest cell, at chemical potentials midway between those of the film's equilibria with its two neighbouring solids. In rev-vdW-DF2's tests of this slab with Cl, CO and an adatom, a finer k-mesh than the energies' moved an energy of adsorption by up to 0.02 eV (1.5%), a wider cell (where the site was the same) by 0.02 eV (1.3%), and more held layers by 0.03 eV (2.0%), where the percentages are of those energies' mean size. The solid MoSi2 of a cycle's reactions is the usual form, against which this one's static energy is +0.028 eV an atom in rev-vdW-DF2. The film is taken to be this form of the crystal, though it may grow in another, or be amorphous.", "method": "Plane-wave PAW DFT in our DFT code. rev-vdW-DF2 made the structures and vibrations, from starts that learned potentials proposed, and r²SCAN+rVV10, optB88-vdW and RPBE are single points on those structures. optB88-vdW is close kin to rev-vdW-DF2, so their agreement shows little, and RPBE has no dispersion, so it binds large fragments too weakly. A star marks what is adsorbed. Each fragment is alone in its cell on a clean face, where a film that grows is crowded and rough. Energies are electronic, with no zero-point energy unless they say so. The slab is Mo18Si42, with its lowest 27 atoms held, in a cell of 1.07 nm² by 25 Å, with a dipole correction. Its k-mesh is 2×2 shifted for structures and 3×3 for energies, which are extrapolated from a Gaussian smearing of 0.2 eV. Each energy had a search for lower electronic states. rev-vdW-DF2's also tested for a magnet, and the other methods have spin only where it found one. Wavenumbers are with the slab held still, so by the reduced mass the stretch of a bond to one of its atoms is too low, by up to about half where that atom is much the lighter. Reactants and products are each at their lowest found, and apart, from runs that aren't among those timed here. Atoms count as bonded within 1.22 times the sum of their covalent radii plus 0.1 Å, and hollows of different stacking aren't told apart.", "search": "The learned potential PET-MAD began 18 scans and 40 guesses with the bonds half made, and refined the lowest, which it also tried at 24 other places. Another learned potential climbed from 32 copies of the lowest tops. DFT tried 4 of the lowest paths, and a lower one may exist. Moves between sites and conformers are taken to be faster than the step. One calculator jumped between all these structures, which is the likely cause of any warning on its trajectory's energy.", "known_errors": ["Against 15 barriers of small molecules on Ru, Rh, Ir and NiAl, derived from measurements (three are those of functionals that match molecular beams, one of them RPBE), the mean absolute error was 0.41 eV (46% of the mean size) in rev-vdW-DF2, 0.50 (55%) in r²SCAN+rVV10, 0.35 (39%) in optB88-vdW and 0.16 (18%) in RPBE. On average rev-vdW-DF2 put the 7 from the gas 0.56 eV (77%) too low, the 5 splittings on the surface 0.29 eV (31%) too low and the 3 recombinations 0.28 eV (22%) too high. In rev-vdW-DF2, 29 differences between them of over 0.2 eV (0.87 on average) were 58% off, and 86% had the right sign. So rev-vdW-DF2 missed our pass mark (0.2 eV and 25%, with differences under 50% off and 85% right in sign). RPBE met it. Trends between faces are barely tested. No measured case had a halogen, a precursor or a large ligand, or was on Mo or a silicide.", "A random 162 steps were searched again on PET-MAD alone, about three times as hard and from another seed. In rev-vdW-DF2 its top was over 0.1 eV lower (about 14% of a typical barrier) in 24, and that much higher in 11. Only 10 of the lower ones were converged saddles that lead to the products, and those were at most 0.5 eV lower.", "As a test of the program alone, VASP made r²SCAN+rVV10 single points on the same structures for 1099 steps of smaller fragments without spin. Its barriers differed from our DFT code's by a mean 0.004 eV (0.6% of their mean size), and by at most 0.03."], "outcome": "The top is a saddle that was converged on DFT's forces, with a negative curvature along its mode. DFT relaxations from its two sides gave the structures before and after it. Those could stop at 0.05 eV/Å, so either may be a shelf and no true minimum.", "top_above_the_reactants_eV": {"rev-vdW-DF2": 0.76, "r²SCAN+rVV10": 0.83, "optB88-vdW": 0.77, "RPBE": 0.87, "range": "0.11 eV, 14% of their mean size (0.07 eV without RPBE)"}, "reaction_energy_eV": {"rev-vdW-DF2": 0.07, "r²SCAN+rVV10": 0.1, "optB88-vdW": 0.14, "RPBE": 0.1, "range": "0.07 eV, 68% of their mean size (0.07 eV without RPBE)", "signs": "agree"}, "rates": {"about": "By transition-state theory, at kT/h over the highest in free energy of the top and the two sides, with no tunnelling, diffusion or count of equivalent paths. Where two fragments meet, a constant is per site, and is to be multiplied by both coverages. The adsorbate's atoms vibrate harmonically on a rigid slab, with imaginary modes and those under 50 cm⁻¹ raised to that, which understates the entropy of what is loosely bound.", "°C": [200, 300, 400], "forward": {"rev-vdW-DF2_zero_point_change_to_the_top_eV": -0.04, "rev-vdW-DF2_prefactor_over_the_top_at_300_°C_per_s": "4.5e+12", "log10_rate_constant_per_s": {"rev-vdW-DF2": [4.9, 6.3, 7.3], "r²SCAN+rVV10": [4.2, 5.7, 6.8], "optB88-vdW": [4.8, 6.2, 7.2], "RPBE": [3.8, 5.4, 6.5], "range": [1.1, 0.9, 0.8], "range_without_RPBE": [0.7, 0.6, 0.5]}}, "backward": {"rev-vdW-DF2_zero_point_change_to_the_top_eV": -0.01, "rev-vdW-DF2_prefactor_over_the_top_at_300_°C_per_s": "4.7e+12", "log10_rate_constant_per_s": {"rev-vdW-DF2": [5.3, 6.6, 7.5], "r²SCAN+rVV10": [5.0, 6.4, 7.3], "optB88-vdW": [6.1, 7.3, 8.1], "RPBE": [4.6, 6.0, 7.1], "range": [1.5, 1.3, 1.0], "range_without_RPBE": [1.1, 0.9, 0.8]}}}, "in_rev-vdW-DF2": {"apart": {"SiF2N(CH3)2*": "N to 1 Si; Si to 1 Mo and 1 Si", "SiFN(CH3)2*": "N to 1 Si; Si to 2 Mo and 3 Si", "F*": "F to 1 Si"}, "along_the_path": {"before": {"eV_against_the_top_on_the_structures_mesh": -0.54, "parting_Si10–F11_Å": 1.63, "bonded": "N to 1 Si; Si to 1 Mo"}, "top": {"eV_against_the_top_on_the_structures_mesh": 0.0, "parting_Si10–F11_Å": 2.48, "bonded": "N to 1 Si; Si to 2 Mo; F to 1 Si"}, "after": {"eV_against_the_top_on_the_structures_mesh": -0.08, "parting_Si10–F11_Å": 2.77, "bonded": "N to 1 Si; Si to 2 Mo and 2 Si; F to 1 Si"}}, "at_the_top": {"bonds_to_the_slab_Å": {"N5–Si(s)": [1.93], "Si10–Mo(s)": [2.42, 3.18], "F11–Si(s)": [1.69]}, "own_bonds_Å": {"C1–N5": 1.5, "N5–C6": 1.5, "N5–Si10": 1.95, "Si10–F12": 1.62}, "bader_charge_e": -1.11, "bader_charges_e": {"C1": 0.25, "N5": -1.49, "C6": 0.28, "Si10": 1.4, "F11": -0.9, "F12": -0.86}, "work_function_eV": {"clean": 5.07, "with_it": 4.23}, "d_band_centre_of_the_bonded_atoms_when_clean_eV": -0.19, "largest_move_of_a_slab_atom_Å": 0.94, "wavenumbers_cm-1": "27i 96 99 128 155 186 197 202 228 232 262 300 321 372 487 502 522 806 843 981 1074 1082 1143 1192 1377 1406 1423 1430 1449 1451 2933 2950 3012 3020 3024 3071", "structure_Å": "C1 0.00 0.00 2.43; H2 0.69 -0.04 3.29; H3 0.32 0.80 1.75; H4 -1.02 0.21 2.78; N5 0.03 -1.32 1.73; C6 -0.29 -2.38 2.75; H7 -1.16 -2.05 3.33; H8 0.57 -2.51 3.42; H9 -0.52 -3.33 2.26; Si10 1.72 -1.31 0.76; F11 1.35 -3.75 1.09; F12 2.67 -1.53 2.06; Si(s) -1.20 -1.50 0.26; Mo(s) 3.13 -2.77 -1.68; Mo(s) 1.80 0.09 -1.20; Si(s) 0.93 -4.06 -0.52"}}, "notes_on_the_results": {"doubts": ["The top moves an atom of the slab by 0.94 Å, so it doesn't simply lie on the face as that was cut."]}, "run_times": ["a search for a fragment's poses with the learned potential PET-MAD (72 atoms): 670 s on 16 vCPUs (AMD EPYC).", "a search for a step's saddles with the learned potential PET-MAD (72 atoms): 1,052 s on 16 vCPUs (AMD EPYC).", "rev-vdW-DF2 search for a saddle and its ends in our DFT code, with the learned potential PET-MAD choosing the steps, 2 runs (72 atoms): 471 to 949 s each on 16 vCPUs (Intel Xeon).", "rev-vdW-DF2 relaxation of a slab in our DFT code (60 atoms): 35 s on 16 vCPUs (Intel Xeon).", "rev-vdW-DF2 single point on a slab in our DFT code, with a search for lower electronic states, 3 runs (60 to 72 atoms): 21 to 181 s each on 16 vCPUs (AMD EPYC, Intel Xeon).", "r²SCAN+rVV10 single point on a slab in our DFT code, with a search for lower electronic states, 2 runs (60 to 72 atoms): 94 to 218 s each on 16 vCPUs (AMD EPYC, Intel Xeon).", "optB88-vdW single point on a slab in our DFT code, with a search for lower electronic states, 2 runs (60 to 72 atoms): 38 to 58 s each on 16 vCPUs (Intel Xeon).", "RPBE single point on a slab in our DFT code, with a search for lower electronic states, 2 runs (60 to 72 atoms): 20 to 33 s each on 16 vCPUs (AMD EPYC, Intel Xeon).", "searches for saddles and their ends with a learned potential, and not DFT (72 atoms): 29 s on one shared H100.", "rev-vdW-DF2 force constants of an adsorbate by finite differences in our DFT code, 2 runs (72 atoms): 365 to 573 s each on 16 vCPUs (AMD EPYC, Intel Xeon)."]}